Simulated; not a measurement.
{"formula": "B4C", "space_group": "R-3m", "property": "the gap and the moments in a hybrid functional", "method": {"name": "a hybrid functional, starting from the crystal as relaxed in r²SCAN", "program": "dft", "settings": {"hybrid": "r2SCAN0"}, "run_in": "r²SCAN0", "as_run": ["The DFT code calculated the crystal as relaxed in r²SCAN, with no atom moved, in r²SCAN0, which has 25% exact exchange at every range, with the rest of exchange and correlation from r²SCAN."], "in_general": "Bands and any moments are made self-consistent in the hybrid from the ground state's magnetic order, with atoms held and without spin–orbit coupling. The less a crystal screens, the more exact exchange it needs. In our tests against 125 nonmagnetic solids' measured gaps, HSE06 was mostly nearer where PBE0 gave under 5 eV, which averaged 0.5 too wide. PBE0 was nearer above. Beyond 6.5 eV both fell short. The DFT code gives the levels and the moments, and our own scripts find the band edges among them.", "caveats": ["This is the ideal B₁₂(CCC) structure that was first published. Real boron carbide has mostly B₁₁C icosahedra and C–B–C chains, and a model of that is calculated apart."]}, "notes": ["The DFT code calculated the crystal as relaxed in r²SCAN, with no atom moved, in r²SCAN0, which has 25% exact exchange at every range, with the rest of exchange and correlation from r²SCAN."], "values": {"band_gap_by_r²SCAN0_in_eV": 3.39}, "structure": {"cell": {"a": 5.632, "c": 12.076}, "sites": [["B", "18h", 0.1079, 0.8921, 0.3861], ["B", "18h", 0.166, 0.834, 0.1404], ["C", "3a", 0, 0, 0], ["C", "6c", 0, 0, 0.1098]], "relaxed_in": "r²SCAN", "starting_structure": "a calculated one from the Materials Project"}, "notes_on_the_results": {"notes": ["Band gap (r²SCAN0): 3.39 eV, indirect, from a point near k = (0.33, 0, 0.29) to a point near k = (0.54, 0, 0.17). At their nearest, the two edges' k-points lie 0.28 Å⁻¹ apart. The least direct gap is 3.43 eV, at the zone-boundary point k = (0.5, 0, 0.5). r²SCAN's own gap is 1.79 eV, and its least direct gap is 1.83 eV. Here k is in the reciprocal axes of the conventional cell."]}, "run_times": {"this_calculation": ["r²SCAN0 single point with band energies (15 atoms, 80 k-points, bands at 5 k-points): 16 s on 16 vCPUs (Intel Xeon)."]}}